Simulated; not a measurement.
{"material": "amorphous SiO₂/largely crystalline HfO₂ with an oxide layer of Tm, at 3.6×10¹⁴ cations/cm²", "family": "thinner and thicker dipole layers between amorphous silica and largely crystalline hafnia", "design": {"dopant": "Tm", "codopant": null, "share": 50, "cations": 4}, "added_cations_1e14_per_cm2": {"Tm": 3.63}, "method": "Learned potentials made this structure. NEP89 quenched the two films, and PET-MAD relaxed them, and then, with every mass set to 25 u, melted the middle of the stack at 5000 K, held it at 3200 K for 4.5 ps, cooled it to 1400 K in 9 ps and then to 100 K, and relaxed it. r²SCAN in our DFT code at 500 eV (PAW, Γ point, dipole correction) then relaxed it for up to 12 steps, towards 0.12 eV/Å. Atoms tagged 0 stayed where the potentials put them, and those tagged 2 moved as one body. The undoped stacks' and crystalline oxides' values were calculated beforehand in our DFT code, with the same PAW files. A threshold shift is the vacuum step of a blank, which is the same stack with a layer of HfO₂, less this stack's. The learned potential is poor for open 4f shells, so it melted Lu in place of Tm, and only the DFT relaxation tells the two apart. There Tm is trivalent, with its 4f electrons held in the core, so their levels are left out of the gap. The blank's layer has as many cations as this one. What HSE06 adds to the blank is taken from a blank with eight. No cell was tested for whether bonds still join the silica to the hafnia.", "check_against_measurements": "At this dose the method failed its check. With La, Al and Y, mean shifts from the blank were 0.165 V off, where predicting no shift gives 0.166, though the three came out in the measured order. From the stack with no layer, which wasn't the check's zero, they were 0.05 V off. The measured values were interpolated or scaled from other doses, and the other elements and quantities are unchecked at this one. No measured shift was compared for Tm.", "limits": "There is no silicon channel, gate metal or fixed charge, and the layer was put at the interface by hand. The potentials have no explicit long-range electrostatics. PET-MAD's energies favour large dipoles more than r²SCAN's do, so it probably exaggerates differences between layers. The slab's free faces can set its gap. The melt's height is fixed by an assumed volume for each oxide, which the added thickness mostly repeats.", "note": "This is one small glass. Its step scatters from glass to glass by 0.6 to 1.2 V, depending on the layer, so only the mean of many is a prediction. A state's shares are as our DFT code divides it among the atoms, and another division would give other shares.", "caution": "Some of these results are doubtful; see the notes after them.", "zero_of_the_shifts": "The blank only adds HfO₂ to HfO₂, which should shift nothing, yet its vacuum step lies 0.21 ± 0.05 V from that of the stack with no layer, for an unknown cause. So the zero of these shifts is unsure by about that much, and those from the blank were mostly more negative than the measured ones. This layer's mean shift is negative from the blank and positive from the stack with no layer, so the calculation doesn't show which way it moves a threshold.", "threshold_shift_of_all_cells_V": {"mean": -0.012, "standard_error": 0.068, "cells": 128, "mean_from_the_stack_with_no_layer": 0.201}, "r2SCAN": {"vacuum_step_hafnia_less_silica_eV": -1.326, "slab_gap_eV": 4.434, "highest_filled_state_shares": {"Si": 0.0, "O": 0.95, "Hf": 0.04, "Tm": 0.0}, "lowest_empty_state_shares": {"Si": 0.0, "O": 0.4, "Hf": 0.6, "Tm": 0.0}, "threshold_shift_V": 0.173, "largest_force_left_eV_per_angstrom": 0.859, "dopants": {"Tm": {"effective_coordination_number": 4.89, "oxygen_bond_angstrom": 2.183, "share_of_its_oxygens_on_Si": 0.5, "share_of_its_oxygens_on_Hf": 0.56}}, "Si_O_Si_bridges": 43, "oxygens_on_one_Si": 10, "O_O_bonds": 0}, "structure_from_the_learned_potentials": {"cell_angstrom": [10.5, 10.5, 28.0], "elements": "Si O O O O Si O Si O O O O O O O O Si O O O O Si Si O Si Si Si Si O O O O O O O O O Si O O O Si Si O O O Si O Si Si Si Si O O Si O O O O O O O Si Si O O Si Si O Si O O Hf O O O Hf O O Hf O Hf Hf Hf O O O Hf Hf Hf O O O O O O O O O O O Hf O Hf Hf O O O Hf Hf O Hf O Hf O O O O O Hf Hf O O O O O Hf O O O O Hf Hf O Hf O O O O O O O Hf Hf O O O O Tm Tm Tm Tm O O", "tags": "1111100110011010000000000111011101111111110010011001101101101011000000012121111111212112121212121221222211211111112122222122211122122111222212221111111111", "positions_angstrom": [[1.253, 9.453, 11.255], [5.355, 4.37, 10.926], [7.973, 9.366, 12.823], [1.153, 7.965, 10.676], [4.204, 0.08, 10.506], [8.188, 0.898, 6.844], [1.486, 5.811, 5.195], [3.825, 0.017, 12.097], [2.671, 2.179, 15.418], [5.612, 6.841, 7.191], [10.018, 4.666, 8.454], [7.876, 3.21, 10.058], [0.121, 4.045, 13.856], [2.063, 1.444, 7.815], [8.82, 9.012, 10.306], [3.98, 1.221, 5.866], [5.26, 0.381, 6.437], [0.76, 6.857, 7.51], [5.217, 0.581, 8.038], [10.128, 4.132, 5.948], [8.543, 2.496, 7.17], [6.962, 6.324, 7.99], [1.515, 7.2, 6.104], [6.756, 0.891, 6.032], [4.861, 9.972, 9.146], [1.744, 6.525, 11.097], [9.138, 2.174, 10.467], [9.752, 2.815, 13.306], [9.312, 0.175, 5.87], [3.567, 1.395, 12.893], [7.644, 5.139, 11.878], [3.389, 6.601, 10.993], [3.102, 7.544, 6.318], [9.908, 2.903, 11.689], [2.488, 9.592, 12.253], [10.441, 9.889, 12.093], [6.265, 9.383, 9.738], [6.738, 3.076, 14.501], [1.559, 10.459, 10.028], [10.23, 1.657, 9.328], [6.762, 5.574, 9.375], [4.318, 5.449, 11.66], [1.259, 4.335, 5.908], [4.125, 8.691, 8.453], [1.381, 5.545, 9.867], [7.865, 5.227, 7.124], [2.407, 1.551, 6.185], [10.126, 6.261, 14.937], [6.661, 5.553, 13.098], [0.943, 5.465, 8.331], [9.067, 4.085, 7.203], [7.738, 9.144, 9.125], [4.843, 9.749, 13.111], [0.387, 9.993, 7.734], [8.869, 9.915, 11.653], [7.041, 3.847, 15.891], [1.448, 0.438, 5.489], [8.41, 0.897, 11.149], [1.038, 6.173, 12.524], [7.754, 7.709, 8.423], [8.148, 2.855, 13.737], [8.077, 10.421, 8.189], [6.951, 4.481, 10.524], [0.794, 5.518, 14.014], [0.643, 8.482, 5.551], [5.111, 9.277, 6.112], [0.287, 9.986, 6.111], [4.492, 8.036, 6.996], [2.027, 2.975, 5.451], [0.948, 0.635, 8.735], [1.867, 4.512, 7.411], [3.301, 4.533, 12.434], [8.55, 9.654, 21.267], [3.728, 0.637, 17.198], [4.669, 9.647, 22.753], [8.847, 2.706, 19.171], [10.219, 0.865, 18.671], [2.222, 9.696, 15.406], [1.297, 4.486, 17.484], [0.445, 0.15, 15.257], [1.085, 7.639, 17.447], [4.956, 7.784, 18.668], [0.716, 0.892, 22.364], [2.318, 9.438, 17.536], [7.435, 0.905, 20.983], [0.802, 9.639, 18.932], [6.302, 9.403, 15.534], [5.967, 0.9, 22.377], [8.515, 5.992, 15.993], [3.307, 6.138, 21.273], [8.427, 7.6, 17.115], [1.86, 9.64, 22.791], [6.47, 1.044, 17.148], [4.67, 6.142, 22.754], [7.3, 6.415, 14.31], [1.862, 6.137, 22.791], [5.991, 6.1, 18.246], [7.115, 6.154, 22.805], [1.865, 2.639, 22.79], [3.518, 6.109, 19.139], [4.72, 4.397, 20.789], [0.718, 7.89, 22.368], [4.716, 0.895, 20.792], [0.717, 4.39, 22.367], [2.394, 2.678, 17.375], [9.463, 9.573, 15.837], [4.673, 2.649, 22.746], [5.583, 1.983, 14.613], [7.638, 2.699, 17.499], [9.962, 7.993, 18.585], [10.344, 1.487, 13.966], [5.064, 0.81, 18.647], [8.918, 1.173, 17.098], [10.255, 4.278, 18.727], [9.962, 0.904, 20.78], [3.592, 2.569, 19.075], [9.967, 7.899, 20.784], [4.72, 7.89, 20.795], [9.92, 9.654, 22.738], [5.966, 4.4, 22.379], [8.553, 6.153, 21.272], [2.177, 5.458, 14.832], [7.438, 7.902, 20.987], [7.116, 2.651, 22.799], [7.112, 9.651, 22.796], [8.754, 9.685, 18.957], [4.859, 4.504, 18.676], [3.608, 9.602, 19.184], [2.189, 0.89, 20.976], [9.921, 6.148, 22.746], [9.004, 4.405, 17.158], [8.551, 2.654, 21.268], [3.306, 9.641, 21.274], [1.072, 0.812, 17.06], [7.68, 9.828, 16.937], [6.11, 2.878, 18.773], [9.964, 4.402, 20.783], [2.193, 7.889, 20.983], [7.437, 4.407, 20.988], [2.189, 4.39, 20.977], [0.875, 2.509, 18.883], [9.923, 2.65, 22.74], [5.968, 7.897, 22.381], [3.305, 2.642, 21.269], [3.837, 4.23, 16.99], [9.435, 6.136, 19.168], [6.111, 9.431, 18.443], [5.899, 4.232, 13.665], [3.708, 3.246, 13.961], [4.181, 0.353, 15.053], [2.519, 6.101, 16.827], [6.392, 8.521, 13.691], [3.746, 7.96, 17.094], [5.416, 6.452, 12.53]]}, "structure_after_r2SCAN": {"cell_angstrom": [10.5, 10.5, 28.0], "elements": "Si O O O O Si O Si O O O O O O O O Si O O O O Si Si O Si Si Si Si O O O O O O O O O Si O O O Si Si O O O Si O Si Si Si Si O O Si O O O O O O O Si Si O O Si Si O Si O O Hf O O O Hf O O Hf O Hf Hf Hf O O O Hf Hf Hf O O O O O O O O O O O Hf O Hf Hf O O O Hf Hf O Hf O Hf O O O O O Hf Hf O O O O O Hf O O O O Hf Hf O Hf O O O O O O O Hf Hf O O O O Tm Tm Tm Tm O O", "tags": "1111100110011010000000000111011101111111110010011001101101101011000000012121111111212112121212121221222211211111112122222122211122122111222212221111111111", "positions_angstrom": [[1.48, 9.474, 11.295], [5.632, 4.153, 10.955], [8.128, 9.178, 12.741], [1.724, 7.965, 10.858], [4.274, 0.085, 10.528], [8.188, 0.898, 6.844], [1.486, 5.811, 5.195], [4.067, 0.026, 12.147], [3.057, 1.901, 15.45], [5.612, 6.841, 7.191], [10.018, 4.666, 8.454], [8.078, 3.139, 10.053], [0.677, 3.748, 13.816], [2.063, 1.444, 7.815], [8.898, 8.981, 10.21], [3.98, 1.221, 5.866], [5.26, 0.381, 6.437], [0.76, 6.857, 7.51], [5.217, 0.581, 8.038], [10.128, 4.132, 5.948], [8.543, 2.496, 7.17], [6.962, 6.324, 7.99], [1.515, 7.2, 6.104], [6.756, 0.891, 6.032], [4.861, 9.972, 9.146], [2.041, 6.423, 11.107], [9.286, 2.097, 10.514], [10.241, 2.552, 13.292], [9.312, 0.175, 5.87], [4.166, 1.372, 13.019], [7.914, 5.054, 11.824], [3.669, 6.262, 10.959], [3.102, 7.544, 6.318], [10.195, 2.751, 11.679], [2.573, 9.948, 12.355], [10.574, 9.672, 12.016], [6.274, 9.367, 9.722], [7.266, 2.863, 14.58], [1.607, 10.408, 9.986], [10.269, 1.642, 9.286], [6.847, 5.532, 9.382], [4.58, 5.168, 11.708], [1.259, 4.335, 5.908], [4.125, 8.691, 8.453], [1.448, 5.62, 9.842], [7.865, 5.227, 7.124], [2.407, 1.551, 6.185], [10.535, 5.925, 14.906], [7.005, 5.33, 13.128], [0.943, 5.465, 8.331], [9.067, 4.085, 7.203], [7.746, 9.143, 9.111], [5.026, 9.525, 13.049], [0.387, 9.993, 7.734], [9.02, 9.792, 11.599], [7.707, 3.694, 15.918], [1.448, 0.438, 5.489], [8.581, 0.819, 11.215], [1.4, 5.991, 12.536], [7.754, 7.709, 8.423], [8.663, 2.612, 13.807], [8.077, 10.421, 8.189], [7.171, 4.415, 10.491], [1.238, 5.258, 13.998], [0.643, 8.482, 5.551], [5.111, 9.277, 6.112], [0.287, 9.986, 6.111], [4.492, 8.036, 6.996], [2.027, 2.975, 5.451], [0.948, 0.635, 8.735], [1.867, 4.512, 7.411], [3.622, 4.221, 12.504], [9.486, 9.352, 21.185], [4.674, 0.441, 17.135], [5.605, 9.346, 22.672], [9.676, 2.389, 19.074], [11.093, 0.583, 18.642], [2.82, 9.548, 15.468], [2.145, 4.242, 17.52], [1.091, 0.207, 15.424], [1.921, 7.326, 17.416], [5.785, 7.461, 18.543], [1.652, 0.591, 22.282], [3.114, 9.135, 17.502], [8.371, 0.604, 20.902], [1.623, 9.296, 18.912], [7.074, 9.001, 15.492], [6.903, 0.598, 22.296], [8.945, 5.678, 16.014], [4.243, 5.837, 21.191], [9.154, 7.311, 17.113], [2.796, 9.339, 22.71], [7.613, 0.657, 17.18], [5.606, 5.84, 22.673], [7.679, 6.179, 14.32], [2.798, 5.836, 22.71], [6.847, 5.787, 17.974], [8.051, 5.852, 22.724], [2.801, 2.337, 22.709], [4.441, 5.8, 19.033], [5.656, 4.096, 20.708], [1.654, 7.589, 22.287], [5.652, 0.594, 20.71], [1.653, 4.089, 22.286], [3.17, 2.385, 17.475], [10.343, 9.36, 15.948], [5.609, 2.348, 22.665], [6.16, 1.768, 14.862], [8.592, 2.422, 17.341], [10.785, 7.72, 18.491], [10.873, 1.202, 13.871], [6.024, 0.482, 18.541], [10.179, 1.193, 16.826], [11.054, 4.024, 18.652], [10.898, 0.603, 20.698], [4.491, 2.353, 19.034], [10.903, 7.597, 20.703], [5.656, 7.588, 20.713], [10.856, 9.352, 22.656], [6.902, 4.099, 22.298], [9.489, 5.852, 21.191], [2.651, 5.194, 14.813], [8.374, 7.6, 20.905], [8.052, 2.35, 22.718], [8.048, 9.35, 22.715], [9.609, 9.461, 18.842], [5.726, 4.178, 18.507], [4.483, 9.292, 19.087], [3.125, 0.589, 20.894], [10.857, 5.847, 22.664], [9.78, 4.185, 17.095], [9.487, 2.353, 21.187], [4.242, 9.34, 21.193], [2.085, 0.524, 17.284], [8.48, 9.345, 16.811], [6.991, 2.582, 18.566], [10.9, 4.1, 20.702], [3.129, 7.587, 20.901], [8.373, 4.106, 20.907], [3.125, 4.088, 20.896], [1.7, 2.288, 18.947], [10.859, 2.348, 22.658], [6.904, 7.596, 22.3], [4.241, 2.34, 21.188], [4.63, 3.922, 16.803], [10.244, 5.86, 19.113], [6.954, 9.082, 18.375], [6.366, 3.956, 13.72], [4.13, 3.247, 14.224], [4.617, 0.233, 14.97], [3.317, 5.828, 16.752], [6.62, 8.236, 13.632], [4.568, 7.666, 16.972], [5.66, 6.158, 12.647]]}, "notes_on_the_results": {"known_limit": "Where our DFT code holds a lanthanide's 4f shell in the core, it uses pslibrary's PAW files with an added f projector. That projector was set by agreement with VASP, so a repeat in VASP isn't wholly independent. "}, "run_times": ["melt and quench of 2 cells with the learned potential PET-MAD, 64 runs (154 atoms): 1,906 to 5,126 s each on 4 vCPUs (AMD EPYC, Intel Xeon).", "r²SCAN relaxation in our DFT code, 128 runs (154 atoms): 114 to 823 s each on 16 vCPUs (AMD EPYC, Intel Xeon).", "HSE06 single point in our DFT code, 4 runs (154 atoms): 477 to 564 s each on 16 vCPUs (AMD EPYC)."]}